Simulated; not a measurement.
{"formula": "Fe2TiO5", "space_group": "C2/c", "property": "pair of antisites", "of": {"defect": "Fe and Ti on each other's sites", "charge": 0}, "method": {"name": "r²SCAN+U (U = 2.5 eV on Fe and 1.4 eV on Ti) supercell, relaxed in a fixed cell", "program": "dft", "known_error": "It wasn't checked against measurement; in our tests larger cells changed it by up to 0.52 eV, and may change it by more where the two atoms aren't neighbours or leave their sites."}, "notes": ["Two nearby atoms of unlike elements, from among Fe and Ti, were exchanged in an antiferromagnetic supercell of 128 atoms that repeats every 10.1 Å, and all atoms were relaxed in the fixed cell.", "Only the neutral defect was calculated, though in a crystal with a gap a charged one may cost less.", "The remaining notes are on the crystal's structure and ground state.", "A real form can lie above another if it is made at high pressure or temperature. DFT can also misrank two forms, as r²SCAN puts rutile above anatase, and hcp Co above bcc.", "In our tests on oxides, the gap in r²SCAN with a U missed measured ones by 0.5 eV on average, and was about as often too wide as too narrow.", "r²SCAN+U can choose the wrong magnetic order, or give one to a crystal that really has none."], "caution": "Some of these results are doubtful; see the notes after them.", "values": {"energy_to_exchange_two_nearby_atoms_eV": 0.13}, "structure": {"cell": {"a": 10.143, "b": 5.028, "c": 7.053, "beta": 111.07}, "sites": [["Fe", "8f", 0.1353, 0.4954, 0.2282], ["Ti", "4a", 0, 0, 0], ["O", "4e", 0, 0.8135, 0.25], ["O", "8f", 0.0823, 0.3333, 0.4505], ["O", "8f", 0.1849, 0.1523, 0.1503]], "relaxed_in": "r²SCAN+U (U = 2.5 eV on Fe and 1.4 eV on Ti)", "starting_structure": "a calculated one from the Materials Project"}, "ground_state": {"method": "r²SCAN+U", "program": "dft", "energy_above_hull_meV_per_atom": 32, "magnetic_order": "antiferromagnetic"}, "notes_on_the_results": {"notes": ["The cheapest pair is Fe–Ti (3.05 Å), whose exchange takes 0.13 eV.", "The mean distance to the atoms that were nearest to each site goes from 1.96 to 1.91 Å with Ti on Fe's site (4 O, which end at 1.83 to 1.98 Å) and from 1.97 to 2.02 Å with Fe on Ti's site (6 O).", "The exchanged atoms' moments: Fe +4.0 μB, against +3.8 on its own site. Each is counted in a sphere whose size follows the atom's shortest bond, so part of a change can come from that. The crystal's gap in r²SCAN+U is 2.49 eV, and the swap leaves no level deep in it, and no free electrons or holes.", "With a U, electrons can settle in several states. Those beside the swap weren't fully searched, and no start moved an electron between atoms, so a lower state may have been missed.", "A learned potential (PET-OMat) gave DFT its first guesses, and found no other low minimum by pushing the atoms around this pair, leaving aside any in which it goes back. Also relaxed: Fe–Ti (3.01 Å), 0.02 eV higher.", "The remaining notes are on the crystal's structure and ground state.", "Another structure of this formula, one from the Materials Project in space group Cmc2_1, lies 13 meV per atom below the crystal."]}, "run_times": {"this_property": ["The learned potential PET-OMat, relaxations of a supercell with an antisite pair (128 atoms, 2 defect positions): 73 s on 16 vCPUs (AMD EPYC).", "r²SCAN+U relaxation in a fixed cell, 3 runs (128 atoms, 5 k-points, spin-polarised, 5 steps): 99 s to 2.8 min each on 16 vCPUs, summing to 6.7 min.", "r²SCAN+U single point, 9 runs (spin-polarised): from 8 s (32 atoms, 48 k-points) to 6.5 min (128 atoms, 12 k-points) on 16 vCPUs, summing to 16 min.", "r²SCAN+U single point (32 atoms, 20 k-points, spin-polarised): 44 s on 4 vCPUs (Intel Xeon).", "Together these used 6.5 vCPU-hours.", "Its runs, timed or not, include those on the perfect crystal."]}}